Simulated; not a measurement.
{"material": "amorphous SiO₂/largely crystalline HfO₂ with an oxide layer of In, at 3.6×10¹⁴ cations/cm²", "family": "thinner and thicker dipole layers between amorphous silica and largely crystalline hafnia", "design": {"dopant": "In", "codopant": null, "share": 50, "cations": 4}, "added_cations_1e14_per_cm2": {"In": 3.63}, "method": "Learned potentials made this structure. NEP89 quenched the two films, and PET-MAD relaxed them, and then, with every mass set to 25 u, melted the middle of the stack at 5000 K, held it at 3200 K for 4.5 ps, cooled it to 1400 K in 9 ps and then to 100 K, and relaxed it. r²SCAN at 500 eV (PAW, Γ point, dipole correction) then relaxed it for up to 12 steps, towards 0.12 eV/Å. Atoms tagged 0 stayed where the potentials put them, and those tagged 2 moved as one body. The undoped stacks' and crystalline oxides' values were calculated beforehand in the DFT code, with the same PAW files. A threshold shift is the vacuum step of a blank, which is the same stack with a layer of HfO₂, less this stack's. The blank's layer has as many cations as this one. What HSE06 adds to the blank is taken from a blank with eight. No cell was tested for whether bonds still join the silica to the hafnia.", "check_against_measurements": "At this dose the method failed its check. With La, Al and Y, mean shifts from the blank were 0.165 V off, where predicting no shift gives 0.166, though the three came out in the measured order. From the stack with no layer, which wasn't the check's zero, they were 0.05 V off. The measured values were interpolated or scaled from other doses, and the other elements and quantities are unchecked at this one. No measured shift was compared for In.", "limits": "There is no silicon channel, gate metal or fixed charge, and the layer was put at the interface by hand. The potentials have no explicit long-range electrostatics. PET-MAD's energies favour large dipoles more than r²SCAN's do, so it probably exaggerates differences between layers. The slab's free faces can set its gap. The melt's height is fixed by an assumed volume for each oxide, which the added thickness mostly repeats.", "note": "This is one small glass. Its step scatters from glass to glass by 0.6 to 1.2 V, depending on the layer, so only the mean of many is a prediction. A state's shares are as the DFT code divides it among the atoms, and another division would give other shares.", "zero_of_the_shifts": "The blank only adds HfO₂ to HfO₂, which should shift nothing, yet its vacuum step lies 0.21 ± 0.05 V from that of the stack with no layer, for an unknown cause. So the zero of these shifts is unsure by about that much, and those from the blank were mostly more negative than the measured ones. This layer's mean shift is negative from the blank and positive from the stack with no layer, so the calculation doesn't show which way it moves a threshold.", "threshold_shift_of_all_cells_V": {"mean": -0.152, "standard_error": 0.062, "cells": 127, "mean_from_the_stack_with_no_layer": 0.06}, "r2SCAN": {"vacuum_step_hafnia_less_silica_eV": -1.477, "slab_gap_eV": 3.022, "highest_filled_state_shares": {"O": 0.96, "Si": 0.04, "Hf": 0.0, "In": 0.0}, "lowest_empty_state_shares": {"O": 0.54, "Si": 0.02, "Hf": 0.1, "In": 0.34}, "threshold_shift_V": 0.818, "largest_force_left_eV_per_angstrom": 0.086, "dopants": {"In": {"effective_coordination_number": 4.17, "oxygen_bond_angstrom": 2.091, "share_of_its_oxygens_on_Si": 0.44, "share_of_its_oxygens_on_Hf": 0.69}}, "Si_O_Si_bridges": 41, "oxygens_on_one_Si": 13, "O_O_bonds": 0}, "structure_from_the_learned_potentials": {"cell_angstrom": [10.5, 10.5, 28.0], "elements": "O O Si O O Si O O O O Si Si O Si O O Si Si Si O Si O O O Si Si O O O O Si Si O O O O Si O O O O O Si O Si Si O Si O O O O Si O O O O O O O O Si O Si Si Si O O Si O O O O O Hf O O O O O O Hf Hf Hf Hf O Hf Hf O O O O O O O Hf O Hf O O O O O O Hf O Hf Hf O O Hf O Hf O O O O O Hf Hf Hf O O Hf O O O Hf O O O Hf Hf O O Hf O O O O Hf Hf O O In O In O O O In In O O", "tags": "1001110011011110011100101001010001101000000101000011000101100111111101012112212121111221111122222121122112221122212211111111222211122122121122221111111111", "positions_angstrom": [[8.292, 3.537, 12.445], [4.109, 6.675, 7.51], [1.584, 4.051, 8.033], [6.715, 7.129, 13.657], [7.463, 1.414, 11.247], [9.73, 3.766, 13.149], [2.352, 7.379, 5.757], [8.678, 5.124, 7.65], [4.381, 1.247, 12.448], [8.628, 3.37, 9.74], [1.629, 8.667, 6.477], [5.945, 5.818, 14.291], [6.436, 0.83, 14.231], [3.127, 9.992, 8.988], [7.648, 9.198, 12.353], [1.655, 8.47, 8.103], [7.398, 9.168, 8.566], [4.092, 7.802, 11.015], [8.158, 10.416, 11.349], [0.235, 3.504, 11.912], [3.836, 0.393, 6.335], [2.869, 3.189, 7.565], [4.04, 10.29, 14.488], [0.127, 3.354, 7.869], [1.827, 6.765, 12.741], [7.943, 5.652, 6.286], [7.91, 9.407, 5.466], [4.516, 2.404, 15.009], [6.96, 10.434, 7.646], [3.84, 8.726, 9.681], [5.672, 6.67, 7.93], [6.789, 10.482, 6.025], [5.194, 10.15, 5.785], [2.633, 2.774, 11.554], [4.801, 5.135, 13.393], [5.534, 3.272, 6.691], [4.862, 1.106, 14.013], [0.074, 8.82, 5.989], [6.182, 8.06, 8.625], [6.534, 6.389, 6.598], [7.602, 4.289, 5.414], [2.514, 9.981, 6.083], [3.943, 3.288, 6.336], [2.76, 0.473, 10.234], [9.007, 8.393, 6.192], [6.724, 7.867, 12.212], [3.984, 0.674, 7.94], [2.973, 6.073, 6.504], [8.116, 2.613, 7.317], [3.692, 1.853, 5.581], [1.861, 0.382, 12.689], [1.642, 4.263, 9.647], [9.042, 3.619, 8.164], [3.614, 4.779, 5.681], [7.008, 1.477, 5.381], [4.499, 6.25, 10.747], [8.846, 6.849, 5.639], [2.826, 7.827, 12.002], [7.023, 6.626, 11.148], [8.65, 8.45, 7.79], [5.913, 5.393, 8.898], [2.9, 1.182, 11.736], [9.686, 0.07, 11.806], [7.671, 3.051, 11.033], [1.613, 3.981, 11.221], [5.959, 5.52, 10.512], [7.058, 4.764, 14.771], [6.314, 3.982, 10.939], [7.038, 2.917, 6.151], [7.92, 9.708, 9.94], [1.665, 5.462, 7.255], [4.015, 4.322, 16.835], [0.443, 6.066, 22.613], [6.452, 3.911, 17.832], [8.392, 4.36, 18.388], [8.084, 7.807, 20.604], [5.363, 0.811, 20.799], [5.203, 6.397, 15.634], [8.128, 2.555, 22.559], [1.648, 3.653, 15.196], [0.438, 2.566, 22.618], [5.489, 9.568, 17.553], [2.848, 7.904, 18.481], [8.247, 0.73, 18.444], [5.571, 5.806, 17.433], [0.436, 9.568, 22.619], [6.836, 4.306, 22.186], [8.197, 7.744, 18.32], [9.523, 9.993, 14.553], [7.578, 9.457, 17.198], [9.463, 4.13, 16.707], [1.91, 6.196, 17.653], [8.084, 4.304, 20.6], [8.128, 9.552, 22.564], [5.363, 4.311, 20.796], [1.586, 7.817, 22.19], [0.113, 0.814, 20.802], [2.791, 10.011, 15.942], [2.834, 7.822, 20.603], [4.12, 0.598, 17.014], [1.439, 8.975, 17.569], [8.084, 0.803, 20.606], [5.363, 7.814, 20.798], [9.058, 2.521, 18.946], [2.696, 4.356, 18.472], [0.111, 7.816, 20.803], [4.248, 2.562, 21.085], [6.834, 7.807, 22.189], [9.195, 1.082, 16.651], [4.021, 2.794, 18.897], [1.584, 0.816, 22.193], [8.133, 6.051, 22.559], [9.499, 2.561, 21.087], [4.224, 9.368, 19.055], [5.687, 2.56, 22.613], [2.879, 9.568, 22.563], [1.261, 3.195, 17.993], [1.176, 0.744, 16.195], [0.392, 9.612, 13.086], [10.25, 9.692, 16.458], [0.411, 2.692, 16.283], [9.684, 7.568, 16.402], [3.9, 8.445, 16.751], [4.977, 2.44, 17.223], [2.834, 4.314, 20.6], [2.884, 6.066, 22.554], [2.881, 2.569, 22.562], [9.501, 6.06, 21.087], [1.967, 5.374, 11.947], [1.239, 8.922, 15.019], [6.352, 1.047, 17.986], [9.497, 9.563, 21.09], [6.832, 0.806, 22.19], [6.168, 7.68, 18.257], [5.69, 6.06, 22.61], [4.251, 6.063, 21.081], [9.295, 6.083, 19.02], [0.113, 4.311, 20.802], [0.466, 7.654, 12.72], [9.403, 9.536, 18.817], [1.588, 4.314, 22.188], [4.246, 9.564, 21.088], [5.686, 9.559, 22.617], [2.834, 0.82, 20.607], [8.742, 5.691, 15.423], [4.096, 6.099, 18.913], [3.436, 4.337, 14.652], [9.775, 2.574, 14.314], [5.303, 8.514, 11.8], [9.951, 5.202, 13.854], [8.316, 1.179, 14.614], [1.155, 6.919, 15.879], [7.624, 6.053, 17.212], [2.274, 6.345, 14.28]]}, "structure_after_r2SCAN": {"cell_angstrom": [10.5, 10.5, 28.0], "elements": "O O Si O O Si O O O O Si Si O Si O O Si Si Si O Si O O O Si Si O O O O Si Si O O O O Si O O O O O Si O Si Si O Si O O O O Si O O O O O O O O Si O Si Si Si O O Si O O O O O Hf O O O O O O Hf Hf Hf Hf O Hf Hf O O O O O O O Hf O Hf O O O O O O Hf O Hf Hf O O Hf O Hf O O O O O Hf Hf Hf O O Hf O O O Hf O O O Hf Hf O O Hf O O O O Hf Hf O O In O In O O O In In O O", "tags": "1001110011011110011100101001010001101000000101000011000101100111111101012112212121111221111122222121122112221122212211111111222211122122121122221111111111", "positions_angstrom": [[8.206, 3.499, 12.422], [4.109, 6.675, 7.51], [1.584, 4.051, 8.033], [6.907, 7.136, 13.64], [7.356, 1.432, 11.158], [9.658, 3.866, 13.047], [2.352, 7.379, 5.757], [8.678, 5.124, 7.65], [4.376, 1.338, 12.329], [8.582, 3.399, 9.729], [1.629, 8.667, 6.477], [5.939, 5.945, 14.267], [6.427, 0.929, 14.132], [3.129, 10.042, 8.994], [7.624, 9.242, 12.31], [1.655, 8.47, 8.103], [7.398, 9.168, 8.566], [4.063, 7.834, 11.033], [8.11, 10.473, 11.316], [0.136, 3.6, 11.793], [3.836, 0.393, 6.335], [2.869, 3.189, 7.565], [4.022, 10.468, 14.399], [0.127, 3.354, 7.869], [1.739, 6.854, 12.726], [7.943, 5.652, 6.286], [7.91, 9.407, 5.466], [4.554, 2.592, 14.85], [6.96, 10.434, 7.646], [3.866, 8.814, 9.729], [5.672, 6.67, 7.93], [6.789, 10.482, 6.025], [5.194, 10.15, 5.785], [2.572, 2.863, 11.577], [4.804, 5.344, 13.309], [5.534, 3.272, 6.691], [4.862, 1.26, 13.899], [0.074, 8.82, 5.989], [6.182, 8.06, 8.625], [6.534, 6.389, 6.598], [7.602, 4.289, 5.414], [2.514, 9.981, 6.083], [3.943, 3.288, 6.336], [2.705, 0.562, 10.188], [9.007, 8.393, 6.192], [6.744, 7.884, 12.2], [3.984, 0.674, 7.94], [2.973, 6.073, 6.504], [8.116, 2.613, 7.317], [3.692, 1.853, 5.581], [1.832, 0.476, 12.642], [1.652, 4.319, 9.631], [9.042, 3.619, 8.164], [3.614, 4.779, 5.681], [7.008, 1.477, 5.381], [4.453, 6.292, 10.694], [8.846, 6.849, 5.639], [2.758, 7.876, 11.963], [6.988, 6.644, 11.128], [8.65, 8.45, 7.79], [5.913, 5.393, 8.898], [2.868, 1.27, 11.685], [9.617, 0.206, 11.798], [7.59, 3.062, 10.988], [1.561, 4.06, 11.203], [5.909, 5.545, 10.507], [6.949, 4.85, 14.875], [6.243, 4.003, 10.935], [7.038, 2.917, 6.151], [7.944, 9.715, 9.924], [1.665, 5.462, 7.255], [4.037, 4.552, 16.684], [0.504, 6.337, 22.489], [6.493, 4.157, 17.754], [8.44, 4.615, 18.262], [8.145, 8.078, 20.48], [5.424, 1.083, 20.675], [5.208, 6.689, 15.522], [8.189, 2.826, 22.434], [1.671, 3.669, 14.973], [0.499, 2.837, 22.494], [5.522, 9.821, 17.408], [2.925, 8.134, 18.378], [8.27, 1.007, 18.334], [5.617, 6.037, 17.291], [0.497, 9.839, 22.495], [6.897, 4.577, 22.062], [8.238, 7.99, 18.182], [9.511, 10.181, 14.511], [7.619, 9.73, 17.093], [9.534, 4.415, 16.581], [1.948, 6.421, 17.602], [8.145, 4.575, 20.476], [8.189, 9.823, 22.44], [5.424, 4.582, 20.672], [1.646, 8.088, 22.066], [0.174, 1.085, 20.678], [2.794, 10.238, 15.869], [2.894, 8.094, 20.479], [4.137, 0.856, 16.891], [1.467, 9.144, 17.47], [8.144, 1.074, 20.482], [5.424, 8.086, 20.674], [9.121, 2.786, 18.817], [2.751, 4.597, 18.356], [0.172, 8.087, 20.679], [4.309, 2.833, 20.961], [6.895, 8.078, 22.065], [9.187, 1.354, 16.541], [4.082, 3.044, 18.776], [1.644, 1.087, 22.069], [8.194, 6.322, 22.435], [9.56, 2.832, 20.963], [4.296, 9.632, 18.931], [5.748, 2.831, 22.489], [2.94, 9.839, 22.439], [1.332, 3.448, 17.835], [1.166, 0.944, 16.179], [0.357, 9.728, 13.046], [10.244, 9.934, 16.422], [0.414, 2.893, 16.172], [9.662, 7.819, 16.333], [3.93, 8.689, 16.647], [5.02, 2.684, 17.097], [2.895, 4.585, 20.476], [2.945, 6.338, 22.43], [2.942, 2.84, 22.438], [9.562, 6.331, 20.963], [1.891, 5.439, 11.969], [1.245, 9.134, 14.937], [6.379, 1.303, 17.852], [9.558, 9.834, 20.966], [6.893, 1.078, 22.066], [6.216, 7.925, 18.108], [5.751, 6.331, 22.486], [4.312, 6.334, 20.957], [9.327, 6.343, 18.9], [0.174, 4.582, 20.678], [0.393, 7.765, 12.698], [9.46, 9.815, 18.671], [1.649, 4.585, 22.064], [4.307, 9.835, 20.964], [5.747, 9.83, 22.492], [2.895, 1.092, 20.482], [8.694, 5.894, 15.26], [4.168, 6.351, 18.786], [3.407, 4.484, 14.496], [9.771, 2.734, 14.249], [5.265, 8.462, 11.908], [9.814, 5.342, 13.666], [8.296, 1.355, 14.499], [1.146, 7.188, 15.88], [7.664, 6.298, 17.085], [2.18, 6.461, 14.27]]}, "run_times": ["melt and quench of 2 cells with the learned potential PET-MAD, 64 runs (154 atoms): 1,990 to 5,156 s each on 4 vCPUs (AMD EPYC, Intel Xeon).", "r²SCAN relaxation, 127 runs (154 atoms): 94 to 569 s each on 16 vCPUs (AMD EPYC, Intel Xeon).", "HSE06 single point, 4 runs (154 atoms): 332 to 412 s each on 16 vCPUs (AMD EPYC)."]}